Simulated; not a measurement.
{"formula": "La6Bi5Te", "space_group": "C2/m", "property": "surface energy and work function", "of": {"face": "(0 1 0)", "terminations": ["La2Bi2, with La2Bi2 at 2.32 Å beneath it as cut", "La2BiTe, with La2Bi2 at 2.34 Å beneath it as cut"]}, "method": {"name": "r²SCAN+rVV10 on a slab", "program": "dft", "known_error": "In our r²SCAN tests, work functions were 0.2 eV too low on average and up to 0.7 (37 faces of 16 crystals), and five elements' mean surface energies within 21% of measurement; compounds' are untested."}, "notes": ["The surface stress is rough: in our test on one face of a metal, it went from 0.8 to 1.9 N/m with the mesh and the thickness.", "The cut breaks 9.7 La–Bi (3.29 to 3.30 Å) and 3.2 La–Te (3.32 Å) bonds per nm², for the two new faces together.", "The slab's two sides differ, so its energy and stress are their means, and any pair of numbers is in the order of the terminations.", "The slab is bare and stoichiometric. A learned potential (PET-OMat) chose its cut and starting positions, from which r²SCAN+rVV10 relaxed it, with its middle held. A reconstruction may have been missed, and no other thickness was tried.", "The values leave out spin–orbit coupling."], "values": {"mean_surface_energy_J_per_m2": 1.06, "work_function_eV": [3.38, 3.03], "mean_tensile_surface_stress_averaged_over_directions_N_per_m": 0.8, "outer_atoms_move_out_from_slab_middle_A": [{"Bi": 0.09, "La": -0.14}, {"La": -0.19, "Bi": 0.13, "Te": 0.03}]}, "structure": {"cell": {"a": 8.082, "b": 13.997, "c": 8.082, "beta": 109.48}, "sites": [["La", "4i", 0.2484, 0, 0.7515], ["La", "8j", 0.2485, 0.1677, 0.2486], ["Bi", "2a", 0, 0, 0], ["Bi", "4g", 0, 0.334, 0], ["Bi", "4h", 0, 0.1669, 0.5], ["Te", "2d", 0, 0.5, 0.5]], "relaxed_in": "r²SCAN+rVV10", "starting_structure": "a calculated one from the Alexandria database", "slab": {"atoms": 24, "thickness_A": 14.0, "surface_cell": {"a": 8.08, "b": 8.08, "gamma": 70.5}}}, "ground_state": {"method": "r²SCAN+rVV10", "program": "dft", "energy_above_hull_meV_per_atom": 0, "magnetic_order": "none"}, "run_times": {"this_property": ["The learned potential PET-OMat, first guess at the structure, which DFT may not use (12 atoms): 12 s on 4 vCPUs (AMD EPYC).", "The learned potential PET-OMat, screening and relaxations of candidate slabs, 3 runs (at most 112 atoms): from 35 s (1 face) to 4.7 min (17 faces) on 16 vCPUs (AMD EPYC), summing to 5.9 min.", "r²SCAN+rVV10 relaxation in a fixed cell, 3 runs (cell with vacuum, 4 steps): from 55 s to 3.5 min (both of those: 48 atoms, 12 k-points) on 16 vCPUs, summing to 6.0 min.", "r²SCAN+rVV10 single point, 6 runs: from 22 s (12 atoms, 480 k-points) to 2.4 min (48 atoms, 30 k-points, cell with vacuum) on 16 vCPUs, summing to 7.7 min.", "Together these used 5.2 vCPU-hours.", "These runs were for 3 cuts of its faces together."]}}